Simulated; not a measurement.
{"formula": "BaCeCl5", "space_group": "C2/c", "property": "effective masses", "method": {"name": "r²SCAN+U without spin–orbit coupling or phonons, as the bare bands' conductivity masses, averaged over each edge's carriers at 300 K", "program": "The DFT code and BoltzTraP2 26.3.1"}, "notes": ["A carrier's mass is the harmonic mean over directions.", "The distance to the next band is the least at one k-point, among the states within 0.1 eV of the edge.", "A density-of-states mass is that of one band with both spins which would hold as many carriers.", "The moments are held in their order, which a real crystal may have lost at 300 K. Another order, even of nearly the same energy, can halve or double a heavy mass.", "Values are capped at 50 mₑ. A heavier mass is only rough, and the interpolation's noise can make it far too light.", "These masses can depend strongly on the U, and with the same U two codes differed by a quarter in one of our tests. Real carriers in such a crystal may hop as small polarons, which are left out.", "Coordinates of k are in the reciprocal axes of the conventional cell.", "The remaining notes are on the crystal's structure and ground state.", "In our tests on UO₂, CeO₂ and CeF₃, the gap in r²SCAN+U was about 1 to 3 eV too narrow (against the measured gaps in Chen and Kaltsoyannis, J. Phys. Chem. C 126, 11426, 2022; Lukens et al., Chemical Science, 2023; and Itoh et al., Journal of Luminescence, 2009).", "r²SCAN+U can choose the wrong magnetic order, or give one to a crystal that really has none."], "caution": "Some of these results are doubtful; see the notes after them.", "structure": {"cell": {"a": 5.579, "b": 19.679, "c": 6.993, "beta": 93.09}, "sites": [["Ba", "4e", 0, 0.1742, 0.25], ["Ce", "4e", 0, 0.4221, 0.25], ["Cl", "4e", 0, 0.8706, 0.25], ["Cl", "8f", 0.0068, 0.3087, 0.9942], ["Cl", "8f", 0.2462, 0.4649, 0.6025]], "relaxed_in": "r²SCAN+U (U = 1 eV on Ce)", "starting_structure": "a calculated one, made by putting other elements into a structure from the Materials Project or the Crystallography Open Database and relaxing it with the learned potential PET-OMat"}, "values": {"electron_mass_mₑ": "over 50", "electron_masses_by_direction_mₑ": {"at 5° from c": 44, "at 5° from the normal to the bc plane": "over 50", "along b": "over 50"}, "electron_density_of_states_mass_mₑ": 18, "effective_density_of_conduction_states_at_300_K_per_cm3": 2e+21, "conduction_bottom_at": "zone-boundary point k = (0.5, 0.5, 0)", "distance_to_the_next_conduction_band_of_its_spin_eV": 0.0, "distance_to_the_conduction_bottom_of_the_other_spin_eV": 0.87, "hole_mass_mₑ": "over 50", "hole_masses_by_direction_mₑ": {"at 16° from [10−1]": "over 50", "at 3° from [101]": "over 50", "along b": "over 50"}, "hole_density_of_states_mass_mₑ": 17, "effective_density_of_valence_states_at_300_K_per_cm3": 1.7e+21, "valence_top_at": "zone-boundary point k = (0.5, 0.5, 0)", "distance_to_the_next_valence_band_of_its_spin_eV": 0.0, "distance_to_the_valence_top_of_the_other_spin_eV": 1.39}, "ground_state": {"method": "r²SCAN+U", "program": "dft", "energy_above_hull_meV_per_atom": 3, "magnetic_order": "ferromagnetic", "kind_of_order_is_decided_in_this_method": false}, "notes_on_the_results": {"notes": ["Electrons, whose edge lies at the zone-boundary point k = (0.5, 0.5, 0): 43.9 mₑ at 5° from c, 130 at 5° from the normal to the bc plane and 1200 along b, with a harmonic mean of 97. Their density-of-states mass, that of one band with both spins which would hold as many carriers as all their valleys do, is 18.4 mₑ. At the edge's own wavevector, the next band of its spin lies 0.04 eV higher. Among the states within 0.1 eV of the edge, that vertical distance falls to zero. The other spin's edge lies about 0.87 eV higher.", "Holes, whose edge lies at the zone-boundary point k = (0.5, 0.5, 0): 76 mₑ at 16° from [10−1], 130 at 3° from [101] and 3100 along b, with a harmonic mean of 140. Their density-of-states mass, that of one band with both spins which would hold as many carriers as all their valleys do, is 16.6 mₑ. At the edge's own wavevector, the next band of its spin lies 0.04 eV lower. Among the states within 0.1 eV of the edge, that vertical distance falls to zero. The other spin's edge lies about 1.39 eV lower.", "The gap of these bands, 1.95 eV, is well under HSE06's, 4.61, so their edges may be other states than the real ones, or have other shapes.", "The conduction band may be cerium's 4f, which r²SCAN misplaces.", "The remaining notes are on the crystal's structure and ground state.", "The magnetic order is undecided, since the lowest states are too close to rank with confidence.", "The gap depends on the order: in r²SCAN+U and on the same k-points, another state, with opposed spins and no net moment, has a gap that is 0.06 eV wider."], "on_the_method": {"known_error": "We have no test on magnets or on bands as narrow as its electrons' and holes', whose masses depend strongly on the functional and the U, and whose real carriers often hop as small polarons."}}, "run_times": {"this_property": ["r²SCAN+U single point with band energies, 5 runs (14 atoms, 108 k-points, spin-polarised): from 29 s (bands at 32 k-points) to 2.2 min (bands at 320 k-points) on 16 vCPUs, summing to 6.0 min.", "BoltzTraP2, band interpolation and Boltzmann transport (14 atoms, 8 bands, 56 irreducible k-points): 3 s on 4 vCPUs (AMD EPYC).", "Together these used 96 vCPU-minutes."]}}